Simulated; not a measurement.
{"series": "The ions of M(NMe3), in the gas", "what_changes": "the central atom, M", "about": "These values are gathered from the members' own records, and the series may have further members that aren't given here. A pair of members is compared in the methods that have both. The methods disagree on it if two put it in opposite orders, each by more than any stated margin, and it's otherwise too close to tell if one is within that margin. Signs are counted likewise. A percentage is null where the mean size is within the margin. Agreement between methods doesn't show that they're right.", "quantities": [{"quantity": "the vertical ionisation energy, in eV", "methods_and_checks": ["Single points in PySCF, in a triple-zeta basis with diffuse functions (quadruple zeta for CCSD(T)), on ωB97X-D3(BJ) structures, with a shared spin–orbit shift and, unless the value is vertical, zero-point energy. A member may never have been made. The check that follows covers only the members that are marked as within it. On 58 measured vertical ionisation energies of main-group molecules (all closed-shell, and mostly halides, hydrides and organics), ωB97M-V is off by a mean of 0.14 eV (1.3%), which passes the limit of 3% that was set beforehand, as do its trends."], "members": [{"member": "B(NMe3)", "ωB97M-V": 5.25, "PBE0-D3(BJ)": 5.54, "r²SCAN-D4": 5.65, "B2GP-PLYP-D3(BJ)": 5.36, "CCSD(T)": 5.29}, {"member": "Al(NMe3)", "ωB97M-V": 4.44, "PBE0-D3(BJ)": 4.79, "r²SCAN-D4": 4.87, "B2GP-PLYP-D3(BJ)": 4.59, "CCSD(T)": 4.7}, {"member": "Ga(NMe3)", "ωB97M-V": 4.72, "PBE0-D3(BJ)": 4.8, "r²SCAN-D4": 4.92, "B2GP-PLYP-D3(BJ)": 4.71, "CCSD(T)": 4.77}, {"member": "In(NMe3)", "ωB97M-V": 4.76, "PBE0-D3(BJ)": 4.79, "r²SCAN-D4": 4.88, "B2GP-PLYP-D3(BJ)": 4.69, "CCSD(T)": 4.75}], "agreement": {"margin": 0.05, "all methods": {"on_each_member's_sign": {"agree": 4, "disagree": 0}, "on_each_pair's_order": {"agree": 3, "disagree": 0, "too_close_to_tell": 3}}, "PBE0-D3(BJ) against ωB97M-V": {"on_each_member's_sign": {"agree": 4, "disagree": 0}, "on_each_pair's_order": {"agree": 3, "disagree": 0, "too_close_to_tell": 3}, "mean_difference": 0.188, "mean_absolute_difference_as_percent_of_the_mean_size": 3.9, "mean_absolute_difference_in_changes_between_members_as_percent_of_their_mean_size": 47.4}, "r²SCAN-D4 against ωB97M-V": {"on_each_member's_sign": {"agree": 4, "disagree": 0}, "on_each_pair's_order": {"agree": 3, "disagree": 0, "too_close_to_tell": 3}, "mean_difference": 0.288, "mean_absolute_difference_as_percent_of_the_mean_size": 6.0, "mean_absolute_difference_in_changes_between_members_as_percent_of_their_mean_size": 45.7}, "B2GP-PLYP-D3(BJ) against ωB97M-V": {"on_each_member's_sign": {"agree": 4, "disagree": 0}, "on_each_pair's_order": {"agree": 5, "disagree": 0, "too_close_to_tell": 1}, "mean_difference": 0.045, "mean_absolute_difference_as_percent_of_the_mean_size": 1.8, "mean_absolute_difference_in_changes_between_members_as_percent_of_their_mean_size": 31.6}, "CCSD(T) against ωB97M-V": {"on_each_member's_sign": {"agree": 4, "disagree": 0}, "on_each_pair's_order": {"agree": 4, "disagree": 0, "too_close_to_tell": 2}, "mean_difference": 0.085, "mean_absolute_difference_as_percent_of_the_mean_size": 1.9, "mean_absolute_difference_in_changes_between_members_as_percent_of_their_mean_size": 33.2}}}, {"quantity": "the adiabatic ionisation energy, in eV", "methods_and_checks": ["Single points in PySCF, in a triple-zeta basis with diffuse functions (quadruple zeta for CCSD(T)), on ωB97X-D3(BJ) structures, with a shared spin–orbit shift and, unless the value is vertical, zero-point energy. A member may never have been made. Each ion has the lowest form that any start reached. Other isomers weren't searched for, and may lie lower. The check that follows covers only the members that are marked as within it. On 34 measured adiabatic ionisation energies of main-group molecules (mostly small hydrides, halides and alkyls, and none of Ga, In, Sn or Zn), ωB97M-V is off by a mean of 0.16 eV (1.6%), which passes the limit of 3% that was set beforehand, as do its trends."], "members": [{"member": "B(NMe3)", "ωB97M-V": 5.05, "PBE0-D3(BJ)": 5.34, "r²SCAN-D4": 5.45, "B2GP-PLYP-D3(BJ)": 5.16, "CCSD(T)": 5.12}, {"member": "Al(NMe3)", "ωB97M-V": 4.39, "PBE0-D3(BJ)": 4.74, "r²SCAN-D4": 4.8, "B2GP-PLYP-D3(BJ)": 4.54, "CCSD(T)": 4.63}, {"member": "Ga(NMe3)", "ωB97M-V": 4.66, "PBE0-D3(BJ)": 4.76, "r²SCAN-D4": 4.85, "B2GP-PLYP-D3(BJ)": 4.64, "CCSD(T)": 4.7}, {"member": "In(NMe3)", "ωB97M-V": 4.73, "PBE0-D3(BJ)": 4.77, "r²SCAN-D4": 4.85, "B2GP-PLYP-D3(BJ)": 4.65, "CCSD(T)": 4.71}], "agreement": {"margin": 0.05, "all methods": {"on_each_member's_sign": {"agree": 4, "disagree": 0}, "on_each_pair's_order": {"agree": 3, "disagree": 0, "too_close_to_tell": 3}}, "PBE0-D3(BJ) against ωB97M-V": {"on_each_member's_sign": {"agree": 4, "disagree": 0}, "on_each_pair's_order": {"agree": 3, "disagree": 0, "too_close_to_tell": 3}, "mean_difference": 0.195, "mean_absolute_difference_as_percent_of_the_mean_size": 4.1, "mean_absolute_difference_in_changes_between_members_as_percent_of_their_mean_size": 54.6}, "r²SCAN-D4 against ωB97M-V": {"on_each_member's_sign": {"agree": 4, "disagree": 0}, "on_each_pair's_order": {"agree": 3, "disagree": 0, "too_close_to_tell": 3}, "mean_difference": 0.28, "mean_absolute_difference_as_percent_of_the_mean_size": 5.9, "mean_absolute_difference_in_changes_between_members_as_percent_of_their_mean_size": 52.7}, "B2GP-PLYP-D3(BJ) against ωB97M-V": {"on_each_member's_sign": {"agree": 4, "disagree": 0}, "on_each_pair's_order": {"agree": 5, "disagree": 0, "too_close_to_tell": 1}, "mean_difference": 0.04, "mean_absolute_difference_as_percent_of_the_mean_size": 1.9, "mean_absolute_difference_in_changes_between_members_as_percent_of_their_mean_size": 40.0}, "CCSD(T) against ωB97M-V": {"on_each_member's_sign": {"agree": 4, "disagree": 0}, "on_each_pair's_order": {"agree": 5, "disagree": 0, "too_close_to_tell": 1}, "mean_difference": 0.0825, "mean_absolute_difference_as_percent_of_the_mean_size": 2.0, "mean_absolute_difference_in_changes_between_members_as_percent_of_their_mean_size": 39.5}}}, {"quantity": "the peak of the total cross section for ionisation by electrons, in Å²", "methods_and_checks": ["The binary-encounter-Bethe (BEB) model, on PySCF's Hartree–Fock orbitals with its threshold moved to DFT's ionisation energy, or on G₀W₀'s levels from ωB97X-D3(BJ). Both have core potentials beyond Ne. On 13 measured peak cross sections of main-group molecules (etchants, CO2 and halides of Si, Ga, Ge and Sn), BEB on Hartree–Fock's levels is off by a mean of 1.54 Å² (20.6%), and it misses the limits that were set beforehand (20% in values, 50% in their differences, and 85% of those with the right sign). On those 13, BEB on G₀W₀'s levels is off by 22.7%, and misses the limits too. On 7 more (alcohols, oxides of nitrogen and C2H2), which are too few to judge, the two are off by 12.5% and 20.6%, or 16.1% and 19.5% with a rough value for SiMe4."], "members": [{"member": "B(NMe3)", "BEB on Hartree–Fock's levels": 13.4, "BEB on G₀W₀'s levels": 14.5}, {"member": "Al(NMe3)", "BEB on Hartree–Fock's levels": 15.9, "BEB on G₀W₀'s levels": 16.6}, {"member": "Ga(NMe3)", "BEB on Hartree–Fock's levels": 14.9, "BEB on G₀W₀'s levels": 16.1}, {"member": "In(NMe3)", "BEB on Hartree–Fock's levels": 15.8, "BEB on G₀W₀'s levels": 17.4}], "agreement": {"BEB on G₀W₀'s levels against BEB on Hartree–Fock's levels": {"on_each_member's_sign": {"agree": 4, "disagree": 0}, "on_each_pair's_order": {"agree": 5, "disagree": 1}, "mean_difference": 1.15, "mean_absolute_difference_as_percent_of_the_mean_size": 7.7, "mean_absolute_difference_in_changes_between_members_as_percent_of_their_mean_size": 33.3}}}, {"quantity": "the mean static electronic polarisability, in Å³", "methods_and_checks": ["ωB97M-V without its VV10 term, in PySCF, with all electrons in x2c-TZVPPall and diffuse functions. The polarisability is the electronic part alone, from the dipole in small static fields. The check that follows covers only the members that are marked as within it. On 16 measured polarisabilities (of hydrides, halides, three metallocenes and OsO4), ωB97M-V is off by a mean of 0.31 Å³ (3.6%), which passes the limit of 6% that was set beforehand, as do its trends."], "members": [{"member": "B(NMe3)", "ωB97M-V": 12.3}, {"member": "Al(NMe3)", "ωB97M-V": 19.9}, {"member": "Ga(NMe3)", "ωB97M-V": 17.5}, {"member": "In(NMe3)", "ωB97M-V": 19.4}]}]}